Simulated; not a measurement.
{"formula": "Na3SbO3", "space_group": "I-43m", "property": "point defect", "of": {"defect": "interstitial H"}, "method": {"name": "r²SCAN supercell at one k-point, searched from several starting structures in PBEsol, corrected for its size, and set against HSE06's band edges", "program": "VASP 6.6.1, with our DFT code for the band edges and the permittivity, and pydefect 0.10.1 for the correction"}, "notes": ["Charges from +1 to −1 were calculated, in a supercell of 56 atoms whose images lie 9.5 Å apart. There, at one mean-value k-point, away from Γ, VASP relaxed eleven defect structures with PBEsol, and then, with r²SCAN, the best at each charge that the defect held. A relaxation stops, often at its first step in the second functional, once it is predicted to gain under 4 meV more in the first or 8 meV in the second, and that gain is counted. One that runs out of steps may have up to 50 meV left. The size correction (after Kumagai and Oba) uses a static permittivity of 6.5.", "The remaining notes are on the crystal's structure and ground state.", "The gap in r²SCAN is typically 20 to 30% too narrow, by our tests."], "caution": "Some of these results are doubtful; see the notes after them.", "structure": {"cell": {"a": 9.465}, "sites": [["Na", "24g", 0.1216, 0.1216, 0.3972], ["Sb", "8c", 0.3547, 0.3547, 0.3547], ["O", "24g", 0.1304, 0.1304, 0.6486]], "relaxed_in": "r²SCAN", "starting_structure": "a calculated one from the Materials Project"}, "values": {"host_band_gap_eV": 4.08, "stable_charges": [1, 0, -1], "transition_levels": [{"charges": "+1/0", "above_valence_band_eV": 2.2, "below_conduction_band_eV": 1.88}, {"charges": "0/-1", "above_valence_band_eV": 2.3, "below_conduction_band_eV": 1.79}], "formation_energy_with_fermi_level_at_valence_band_top_eV": {"+1": -0.5, "0": 1.7, "-1": 4.0}, "formation_energy_with_fermi_level_in_mid_gap_eV": 1.54, "growth_for_these_energies": {"favours_the_defect": "most", "chemical_potentials_from_elements_at_0_K_eV": {"H": -0.71}, "in_equilibrium_with": ["H₂ gas at 1000 K and 1 bar"]}, "unpaired_electrons": {"+1": 0, "0": 1, "-1": 0}, "capture_of_a_carrier": {"charge_before": 0, "captures": "hole", "zero_phonon_line_eV": 2.2, "relaxation_energy_eV": 1.48, "mean_phonon_energy_meV": 29, "huang_rhys_factor": 50.6, "classical_barrier_to_nonradiative_capture_eV": 0.09, "emission_peak_if_radiative_eV": 0.73, "emission_width_at_300_K_eV": 0.68}}, "ground_state": {"method": "r²SCAN", "program": "our DFT code", "energy_above_hull_meV_per_atom": 0, "magnetic_order": "none"}, "notes_on_the_results": {"notes": ["Aligned by the mean electrostatic potential, HSE06's valence-band top lies 0.44 eV below r²SCAN's, and its conduction-band bottom 0.24 eV above r²SCAN's, whose gap is 3.40 eV with the supercell's settings. These values leave out spin–orbit coupling, which narrows the ground state's gap by 0.05 eV. Unless it is said below, a deep level stays put while those edges move, so its depth changes by that edge's shift.", "At a charge of +1, it has 1 O at 1.03 Å. At a charge of 0, with one unpaired electron and 43% of the atoms' spin on one Sb, it has 1 O at 0.98 Å, and one Sb atom has moved 0.7 Å away from it. At a charge of −1, it has 3 Na at 2.28 Å and 3 Sb at 2.68 Å.", "At a charge of 0 the defect can capture a hole from the valence-band top, which frees 2.20 eV. The atoms then move, by 7.1 amu^½ Å in mass-weighted distance, and give 1.48 eV to phonons, so the emission peaks at 0.73 eV. Of that relaxation, 0.22 eV is the correction for the cell's size, mostly for the ions' polarisation beyond it. The motion and its forces are only those within the cell. By the forces that set off that motion, the phonons' mean energy is 29 meV, and so the Huang–Rhys factor is 51. That makes the band 0.49 eV wide at half its height in the cold, and 0.68 eV at 300 K. The two states' parabolas cross 0.09 eV up, which is the classical barrier to capture without light. Any error in HSE06's gap passes into these energies. Stiff modes rule the phonons' mean energy, so the Huang–Rhys factor is a lower bound. The hole is taken from its band's edge, though by this method it first traps itself in this crystal, by 0.45 eV, which would lower the zero-phonon line by as much. In our tests in GaN, this method's emission peaks were 0.15 to 0.9 eV too low.", "H₂ is taken as no richer than at 1000 K and 1 bar, and all else is at 0 K. Steam and hydrogen's other gaseous compounds are counted only as solids at 0 K, so in a crystal that hydrogen reduces easily the true formation energy is higher. With the Fermi level less than 0.50 eV above the valence-band top, or less than 0.09 eV below the conduction-band bottom, its energy is below zero, so it would form until it had pushed the Fermi level back.", "The charge 0 is stable by only 0.05 eV, which is within this method's error, so it may not be stable at all. Only its likeliest places were calculated, so a lower one may have been missed. Only the nearest neighbours are listed, so longer bonds may be left out. HSE06 often makes so wide a gap too narrow, by a few tenths of an eV or, in the widest, by over 2 eV, so levels may lie further from one edge or both than is given, and one just inside the true gap may be missed. The edges' error also passes into the formation energies of charged states, and of those with a shallow or localised carrier."], "on_the_method": {"known_error": "This sort of defect wasn't checked systematically, but donors' levels deeper than 0.1 eV were 0.4 eV from measured ones on average, and anion vacancies' 0.6 eV; formation energies were 0.5 eV off for Schottky and Frenkel pairs, nearly all in halides, and a like calculation of neutral oxygen vacancies was 0.8 eV off."}}, "run_times": {"this_property": ["Our DFT code, HSE06 single point with band energies (28 atoms, 3×3×3 k-mesh, bands at 2 k-points): 69 s on 16 vCPUs (AMD EPYC).", "Our DFT code, r²SCAN single point with band energies (28 atoms, 4×4×4 k-mesh, bands at 4 k-points): 17 s on 4 vCPUs (AMD EPYC).", "Our DFT code, r²SCAN DFPT Γ-point phonons, permittivity and Born charges with their ground state (28 atoms, 3×3×3 k-mesh, further k-points of its own for the field's response): 50 s on 16 vCPUs (AMD EPYC).", "pydefect, finite-size charge corrections, 13 runs: 2 to 3 s each on 4 vCPUs (AMD EPYC), summing to 32 s.", "Its runs, timed or not, include those on the perfect crystal, and any on an element, but not those behind its hull of competing phases."]}}